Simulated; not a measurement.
{"formula": "La6Ru3Au", "space_group": "P2_1/m", "property": "electric field gradients and quadrupole couplings", "method": {"name": "r²SCAN", "program": "dft", "known_error": "These runs use's own PAW data, which differ from the ground state's."}, "notes": ["The gradients are for atoms at rest. Vzz is the tensor's principal value of largest size. A coupling is the size of eQVzz/h, for the isotope's tabulated quadrupole moment Q (Stone, IAEA, INDC(NDS)-0833, 2021). A site's number counts its element's sites in the structure's order.", "Spin–orbit coupling is left out, which can move the gradients at and beside Au. In our tests it moved some heavy elements' by next to nothing, and Bi's in Bi₂Se₃ by over half."], "caution": "Some of these results are doubtful; see the notes after them.", "values": {"sites": {"La1": {"Vzz_1e21_V_per_m2": 8.39, "asymmetry": 0.33, "isotope": "139La", "quadrupole_coupling_size_MHz": 41.8, "highest_NQR_line_MHz": 8.85}, "La2": {"Vzz_1e21_V_per_m2": -6.88, "asymmetry": 0.8, "isotope": "139La", "quadrupole_coupling_size_MHz": 34.3, "highest_NQR_line_MHz": 6.85}, "La3": {"Vzz_1e21_V_per_m2": 4.56, "asymmetry": 0.08, "isotope": "139La", "quadrupole_coupling_size_MHz": 22.7, "highest_NQR_line_MHz": 4.86}, "La4": {"Vzz_1e21_V_per_m2": 13.5, "asymmetry": 0.22, "isotope": "139La", "quadrupole_coupling_size_MHz": 67.1, "highest_NQR_line_MHz": 14.3}, "La5": {"Vzz_1e21_V_per_m2": -6.23, "asymmetry": 0.63, "isotope": "139La", "quadrupole_coupling_size_MHz": 31.0, "highest_NQR_line_MHz": 6.38}, "La6": {"Vzz_1e21_V_per_m2": 7.92, "asymmetry": 0.04, "isotope": "139La", "quadrupole_coupling_size_MHz": 39.5, "highest_NQR_line_MHz": 8.45}, "Ru1": {"Vzz_1e21_V_per_m2": -6.8, "asymmetry": 0.44, "isotope": "101Ru", "quadrupole_coupling_size_MHz": 75.7, "highest_NQR_line_MHz": 21.9}, "Ru2": {"Vzz_1e21_V_per_m2": -5.39, "asymmetry": 0.07, "isotope": "101Ru", "quadrupole_coupling_size_MHz": 59.9, "highest_NQR_line_MHz": 18.0}, "Ru3": {"Vzz_1e21_V_per_m2": -6.18, "asymmetry": 0.08, "isotope": "101Ru", "quadrupole_coupling_size_MHz": 68.8, "highest_NQR_line_MHz": 20.6}, "Au": {"Vzz_1e21_V_per_m2": -3.7, "asymmetry": 0.13, "Vzz_axis": "at 67° to its shortest bond (to La)", "isotope": "197Au", "quadrupole_coupling_size_MHz": 49.0, "highest_NQR_line_MHz": 24.6}}}, "structure": {"cell": {"a": 12.091, "b": 4.222, "c": 11.989, "beta": 109.53}, "sites": [["La", "2e", 0.0496, 0.25, 0.4007], ["La", "2e", 0.1071, 0.25, 0.9423], ["La", "2e", 0.3765, 0.25, 0.5488], ["La", "2e", 0.5678, 0.25, 0.9073], ["La", "2e", 0.734, 0.25, 0.2394], ["La", "2e", 0.7866, 0.25, 0.7378], ["Ru", "2e", 0.0378, 0.25, 0.1769], ["Ru", "2e", 0.3413, 0.25, 0.9046], ["Ru", "2e", 0.7878, 0.25, 0.4895], ["Au", "2e", 0.4304, 0.25, 0.3]], "relaxed_in": "r²SCAN", "starting_structure": "a calculated one from the Alexandria database"}, "ground_state": {"method": "r²SCAN", "program": "dft", "energy_above_hull_meV_per_atom": 34, "magnetic_order": "none"}, "notes_on_the_results": {"notes": ["At Au, a coarser mesh of k-points changes the gradient by 8%.", "By Löwdin's projections in the DFT code, Au's d orbitals hold 9.64 electrons, and dxy + dx²−y² − (dxz + dyz)/2 − dz² is 0.00, with z along the axis of Vzz. These counts move charge from anions to cations, so they compare only between sites with like neighbours, and to about 0.03 electron. A positive imbalance makes Vzz more positive, but uneven p orbitals, which aren't counted, often outweigh it.", "The gradient at Au is less sure than the known error says. Those of linear gold(I) were 11 to 38% too small, and those of square-planar gold(III) up to 1.9 mm/s off, most of all where the measured one is near zero.", "At La1, La2, La3, La4, La5, La6, Ru1, Ru2 and Ru3, a coarser mesh of k-points may change the gradient by up to a quarter, or by 0.04 × 10²¹ V/m² where it is small.", "Where the asymmetry is near 1, Vzz's sign and axis say little."]}, "run_times": {"this_property": ["r²SCAN single point with electric field gradients (20 atoms, 360 k-points): 2.2 min on 16 vCPUs (Intel Xeon).", "r²SCAN single point with electric field gradients on a coarser k-mesh as a check (20 atoms, 144 k-points): 3.4 min on 4 vCPUs (Intel Xeon).", "r²SCAN single point (20 atoms, 144 k-points): 43 s on 16 vCPUs (AMD EPYC).", "Together these used 61 vCPU-minutes."]}}